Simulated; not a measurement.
{"material": "amorphous SiO₂/largely crystalline HfO₂ with an oxide layer of 75% Rb and 25% Ga", "family": "dipole layers between amorphous silica and largely crystalline hafnia", "design": {"dopant": "Ga", "codopant": "Rb", "share": 75}, "added_cations_1e14_per_cm2": {"Ga": 1.81, "Rb": 5.44}, "method": "Learned potentials made this structure. NEP89 quenched the two films, and PET-MAD relaxed them, and then, with every mass set to 25 u, melted the middle of the stack at 5000 K, held it at 3200 K for 4.5 ps, cooled it to 1400 K in 9 ps and then to 100 K, and relaxed it. r²SCAN at 500 eV (PAW, Γ point, dipole correction) then relaxed it for up to 12 steps, towards 0.12 eV/Å. Atoms tagged 0 stayed where the potentials put them, and those tagged 2 moved as one body. The undoped stacks' and crystalline oxides' values were calculated beforehand in the DFT code, with the same PAW files. A threshold shift is the vacuum step of a blank, which is the same stack with a layer of HfO₂, less this stack's.", "check_against_measurements": "This method missed its check: for six elements, differences between mean shifts were 0.32 V off, where 0.25 was allowed and predicting no change gives 0.44. That supports a large change's direction, and not its size. The other quantities are unchecked. No measured shift was compared for Ga. No measured shift was compared for Rb.", "limits": "There is no silicon channel, gate metal or fixed charge, and the layer was put at the interface by hand. The potentials have no explicit long-range electrostatics. PET-MAD's energies favour large dipoles more than r²SCAN's do, so it probably exaggerates differences between layers. The slab's free faces can set its gap. The melt's height is fixed by an assumed volume for each oxide, which the added thickness mostly repeats.", "note": "This is one small glass. Its step scatters from glass to glass by 0.6 to 1.2 V, depending on the layer, so only the mean of many is a prediction. A state's shares are as the DFT code divides it among the atoms, and another division would give other shares.", "zero_of_the_shifts": "The blank only adds HfO₂ to HfO₂, which should shift nothing, yet its vacuum step lies 0.26 ± 0.05 V from that of the stack with no layer, for an unknown cause. So the zero of these shifts is unsure by about that much, and those from the blank were mostly more negative than the measured ones.", "threshold_shift_of_all_cells_V": {"mean": -1.394, "standard_error": 0.114, "cells": 125, "mean_from_the_stack_with_no_layer": -1.127}, "r2SCAN": {"vacuum_step_hafnia_less_silica_eV": 3.622, "slab_gap_eV": 0.626, "highest_filled_state_shares": {"Si": 0.0, "O": 0.95, "Hf": 0.05, "Rb": 0.0, "Ga": 0.0}, "lowest_empty_state_shares": {"Si": 0.36, "O": 0.6, "Hf": 0.0, "Rb": 0.03, "Ga": 0.01}, "threshold_shift_V": -4.243, "largest_force_left_eV_per_angstrom": 0.088, "dopants": {"Ga": {"effective_coordination_number": 3.47, "oxygen_bond_angstrom": 1.789, "share_of_its_oxygens_on_Si": 0.71, "share_of_its_oxygens_on_Hf": 0.29}, "Rb": {"effective_coordination_number": 6.02, "oxygen_bond_angstrom": 2.923, "share_of_its_oxygens_on_Si": 0.73, "share_of_its_oxygens_on_Hf": 0.45}}, "Si_O_Si_bridges": 42, "oxygens_on_one_Si": 12, "O_O_bonds": 0}, "structure_from_the_learned_potentials": {"cell_angstrom": [10.5, 10.5, 30.0], "elements": "Si O O Si Si O O O O Si O O O Si O Si O Si O O O O Si O Si Si Si Si O O Si O O O Si Si Si Si O O O O Si O O O Si O O O O O O O O Si O O O O O O O O O Si O Si O Si O Si O O O Hf O O Hf O Hf Hf Hf O O Hf Hf O Hf O O O Hf O Hf O O O O O Hf Hf O O Hf O Hf O O O O O O Hf Hf O O Hf O O O O O Hf O Hf O O O Hf O Hf O O O Hf Hf O O Hf O O O O Rb Rb Ga Rb O O Rb O O Ga O Rb Rb O", "tags": "01111010111010101101110001110011001101001000010100111111110111100010000121221121212121122221121111212221221111211112212212112222221221121211212111111111111111", "positions_angstrom": [[6.169, 8.598, 8.817], [3.04, 8.791, 10.465], [10.026, 2.858, 10.487], [9.306, 10.265, 11.139], [10.074, 4.527, 13.812], [3.147, 6.063, 7.058], [3.488, 6.195, 11.175], [7.966, 6.501, 6.315], [5.504, 8.395, 10.278], [10.123, 6.944, 12.126], [10.326, 5.394, 12.461], [3.481, 0.656, 8.478], [1.949, 5.081, 17.194], [1.668, 5.991, 7.748], [6.083, 5.436, 12.308], [1.436, 3.488, 6.449], [6.888, 7.742, 13.094], [7.555, 9.956, 16.369], [7.749, 8.847, 9.008], [4.035, 3.929, 12.377], [4.874, 0.586, 10.512], [1.096, 7.411, 11.607], [9.06, 3.06, 6.795], [9.16, 4.525, 7.439], [2.323, 1.757, 8.665], [10.496, 2.311, 11.992], [7.721, 5.063, 15.726], [2.408, 7.302, 10.666], [2.502, 4.258, 5.436], [5.231, 5.897, 5.658], [8.902, 7.924, 9.71], [9.715, 3.023, 13.222], [0.892, 1.212, 9.187], [1.892, 6.64, 9.228], [6.112, 6.456, 13.621], [1.065, 4.083, 16.263], [6.396, 6.218, 6.802], [8.144, 8.675, 13.417], [6.425, 4.864, 7.739], [9.197, 1.808, 7.828], [7.9, 9.336, 14.827], [5.918, 7.503, 7.658], [6.14, 3.351, 7.162], [2.119, 2.193, 7.113], [5.834, 2.175, 8.232], [2.962, 2.902, 9.599], [3.899, 4.96, 6.085], [9.61, 7.891, 13.363], [10.445, 3.09, 5.854], [4.702, 3.563, 6.413], [4.434, 6.47, 13.638], [4.515, 9.596, 12.641], [1.551, 2.512, 12.269], [10.303, 0.678, 12.031], [8.074, 5.568, 17.193], [4.504, 9.48, 11.099], [8.834, 5.234, 14.533], [8.748, 0.748, 9.987], [7.493, 2.953, 6.28], [6.565, 6.114, 15.113], [8.873, 7.053, 11.068], [9.988, 9.089, 10.178], [6.089, 9.6, 16.941], [9.209, 6.753, 8.646], [0.376, 6.528, 6.828], [5.028, 0.92, 8.896], [8.181, 9.731, 12.152], [9.854, 1.72, 9.31], [5.696, 10.062, 8.396], [9.309, 6.097, 7.198], [1.32, 4.409, 7.809], [4.43, 5.49, 12.301], [7.317, 10.036, 22.746], [9.013, 3.317, 20.79], [2.063, 2.301, 24.512], [5.567, 3.672, 23.037], [5.359, 6.251, 20.074], [0.481, 8.536, 18.842], [3.819, 6.256, 24.14], [2.045, 8.683, 20.906], [2.067, 3.671, 23.039], [5.662, 9.875, 19.104], [9.066, 8.922, 23.039], [7.258, 8.501, 19.094], [5.57, 5.11, 24.563], [7.277, 2.042, 20.389], [0.46, 7.335, 20.394], [7.315, 7.51, 22.555], [0.319, 6.257, 24.14], [0.314, 7.509, 22.555], [9.067, 7.552, 24.512], [5.495, 8.728, 20.946], [2.051, 9.978, 19.023], [5.568, 10.361, 24.562], [1.833, 4.533, 19.221], [0.339, 3.199, 18.996], [8.978, 0.755, 20.744], [2.102, 0.912, 20.512], [2.064, 7.551, 24.514], [7.415, 3.091, 18.522], [2.066, 8.921, 23.041], [7.318, 6.257, 24.139], [3.812, 7.509, 22.556], [0.193, 0.497, 18.898], [0.317, 1.008, 24.137], [0.317, 10.035, 22.749], [0.214, 1.854, 20.467], [2.32, 0.034, 17.071], [3.811, 8.631, 18.839], [0.122, 5.756, 19.173], [0.313, 2.259, 22.553], [5.6, 0.826, 20.634], [3.984, 0.702, 18.841], [9.065, 4.409, 18.703], [7.107, 7.14, 20.485], [9.067, 10.36, 24.563], [3.81, 2.259, 22.553], [3.328, 1.789, 17.205], [0.318, 4.786, 22.75], [2.068, 10.36, 24.563], [2.121, 3.45, 20.963], [5.564, 2.302, 24.508], [2.31, 6.179, 20.293], [3.864, 7.464, 20.462], [2.07, 5.109, 24.564], [3.817, 1.008, 24.138], [9.064, 2.302, 24.508], [3.817, 4.785, 22.749], [5.564, 7.552, 24.511], [9.067, 3.673, 23.037], [8.863, 9.468, 17.183], [7.318, 1.008, 24.136], [3.816, 10.035, 22.749], [8.213, 5.712, 19.933], [5.072, 1.992, 16.442], [5.566, 8.923, 23.038], [3.919, 2.098, 20.451], [7.312, 2.261, 22.552], [5.566, 3.317, 20.909], [9.02, 9.794, 19.214], [9.068, 5.111, 24.563], [9.18, 8.42, 20.848], [7.318, 4.788, 22.747], [7.347, 0.556, 18.858], [5.096, 5.309, 17.552], [1.553, 9.242, 7.808], [2.9, 3.095, 11.351], [6.116, 1.652, 13.637], [1.916, 2.714, 16.117], [7.721, 1.032, 16.01], [10.348, 7.22, 16.521], [0.914, 4.646, 14.692], [3.411, 3.212, 18.709], [6.831, 2.327, 16.912], [7.026, 3.64, 15.63], [3.968, 8.889, 15.323], [10.468, 0.863, 15.792], [10.036, 3.944, 16.75]]}, "structure_after_r2SCAN": {"cell_angstrom": [10.5, 10.5, 30.0], "elements": "Si O O Si Si O O O O Si O O O Si O Si O Si O O O O Si O Si Si Si Si O O Si O O O Si Si Si Si O O O O Si O O O Si O O O O O O O O Si O O O O O O O O O Si O Si O Si O Si O O O Hf O O Hf O Hf Hf Hf O O Hf Hf O Hf O O O Hf O Hf O O O O O Hf Hf O O Hf O Hf O O O O O O Hf Hf O O Hf O O O O O Hf O Hf O O O Hf O Hf O O O Hf Hf O O Hf O O O O Rb Rb Ga Rb O O Rb O O Ga O Rb Rb O", "tags": "01111010111010101101110001110011001101001000010100111111110111100010000121221121212121122221121111212221221111211112212212112222221221121211212111111111111111", "positions_angstrom": [[6.169, 8.598, 8.817], [3.047, 8.795, 10.41], [10.019, 2.849, 10.479], [9.274, 10.237, 11.124], [10.19, 4.482, 13.823], [3.147, 6.063, 7.058], [3.508, 6.202, 11.16], [7.966, 6.501, 6.315], [5.498, 8.382, 10.259], [10.168, 6.894, 12.124], [10.437, 5.358, 12.451], [3.481, 0.656, 8.478], [2.058, 4.896, 17.15], [1.668, 5.991, 7.748], [6.055, 5.348, 12.251], [1.436, 3.488, 6.449], [6.959, 7.589, 12.993], [7.581, 9.782, 16.352], [7.749, 8.847, 9.008], [3.936, 3.95, 12.412], [4.88, 0.575, 10.503], [1.117, 7.425, 11.584], [9.06, 3.06, 6.795], [9.16, 4.525, 7.439], [2.323, 1.757, 8.665], [10.51, 2.263, 11.983], [7.815, 4.903, 15.673], [2.43, 7.308, 10.67], [2.502, 4.258, 5.436], [5.231, 5.897, 5.658], [8.899, 7.91, 9.729], [9.783, 3.001, 13.204], [0.892, 1.212, 9.187], [1.892, 6.64, 9.228], [6.165, 6.346, 13.593], [1.213, 3.917, 16.178], [6.396, 6.218, 6.802], [8.151, 8.582, 13.377], [6.425, 4.864, 7.739], [9.197, 1.808, 7.828], [7.851, 9.208, 14.768], [5.918, 7.503, 7.658], [6.14, 3.351, 7.162], [2.119, 2.193, 7.113], [5.834, 2.175, 8.232], [2.963, 2.924, 9.567], [3.899, 4.96, 6.085], [9.649, 7.869, 13.316], [10.445, 3.09, 5.854], [4.702, 3.563, 6.413], [4.482, 6.442, 13.636], [4.513, 9.511, 12.629], [1.588, 2.336, 12.16], [10.254, 0.646, 12.01], [8.165, 5.38, 17.14], [4.504, 9.464, 11.092], [8.932, 5.199, 14.492], [8.747, 0.726, 9.952], [7.493, 2.953, 6.28], [6.628, 5.938, 15.052], [8.928, 6.983, 11.041], [9.987, 9.079, 10.15], [6.116, 9.394, 16.888], [9.209, 6.753, 8.646], [0.376, 6.528, 6.828], [5.028, 0.92, 8.896], [8.149, 9.632, 12.081], [9.854, 1.72, 9.31], [5.696, 10.062, 8.396], [9.309, 6.097, 7.198], [1.32, 4.409, 7.809], [4.417, 5.479, 12.312], [7.371, 9.718, 22.689], [9.082, 3.044, 20.699], [2.118, 1.982, 24.454], [5.622, 3.353, 22.979], [5.416, 6.01, 19.961], [0.529, 8.286, 18.793], [3.873, 5.937, 24.082], [2.103, 8.409, 20.833], [2.121, 3.352, 22.981], [5.712, 9.619, 19.075], [9.12, 8.604, 22.982], [7.32, 8.261, 19.033], [5.624, 4.792, 24.505], [7.334, 1.776, 20.335], [0.523, 7.075, 20.348], [7.37, 7.192, 22.497], [0.373, 5.939, 24.082], [0.368, 7.191, 22.497], [9.121, 7.233, 24.455], [5.547, 8.447, 20.878], [2.098, 9.723, 18.977], [5.623, 10.042, 24.504], [1.888, 4.267, 19.176], [0.392, 2.939, 18.884], [9.033, 0.479, 20.685], [2.168, 0.64, 20.429], [2.118, 7.232, 24.457], [7.483, 2.879, 18.448], [2.12, 8.603, 22.983], [7.373, 5.938, 24.081], [3.866, 7.191, 22.498], [0.238, 0.248, 18.839], [0.371, 0.689, 24.079], [0.371, 9.716, 22.691], [0.272, 1.605, 20.398], [2.361, -0.167, 17.017], [3.86, 8.386, 18.764], [0.179, 5.499, 19.12], [0.367, 1.94, 22.495], [5.665, 0.541, 20.597], [4.078, 0.47, 18.76], [9.135, 4.18, 18.668], [7.16, 6.886, 20.427], [9.121, 10.042, 24.505], [3.865, 1.94, 22.496], [3.406, 1.572, 17.151], [0.373, 4.468, 22.692], [2.122, 10.041, 24.506], [2.14, 3.156, 20.884], [5.618, 1.983, 24.45], [2.377, 5.913, 20.218], [3.921, 7.198, 20.402], [2.124, 4.79, 24.506], [3.872, 0.689, 24.08], [9.118, 1.983, 24.451], [3.872, 4.467, 22.691], [5.619, 7.233, 24.453], [9.122, 3.354, 22.979], [8.9, 9.258, 17.11], [7.372, 0.69, 24.078], [3.87, 9.716, 22.692], [8.256, 5.445, 19.885], [5.139, 1.877, 16.381], [5.621, 8.604, 22.98], [3.992, 1.824, 20.4], [7.367, 1.943, 22.494], [5.624, 3.036, 20.822], [9.07, 9.535, 19.182], [9.122, 4.792, 24.505], [9.231, 8.134, 20.78], [7.372, 4.469, 22.689], [7.395, 0.322, 18.784], [5.176, 4.958, 17.546], [1.47, 9.25, 7.921], [2.876, 3.123, 11.331], [6.01, 1.421, 13.749], [2.07, 2.557, 15.98], [7.745, 0.847, 15.956], [10.439, 7.029, 16.514], [1.079, 4.57, 14.614], [3.456, 2.96, 18.646], [6.906, 2.162, 16.853], [7.171, 3.461, 15.523], [3.928, 8.534, 15.592], [10.47, 0.824, 16.015], [10.16, 3.756, 16.582]]}, "run_times": ["melt and quench of 2 cells with the learned potential PET-MAD, 64 runs (158 atoms): 2,617 to 5,335 s each on 4 vCPUs (AMD EPYC, Intel Xeon).", "r²SCAN relaxation, 125 runs (158 atoms): 124 to 1,173 s each on 16 vCPUs (AMD EPYC, Intel Xeon).", "HSE06 single point, 4 runs (158 atoms): 615 to 832 s each on 16 vCPUs (Intel Xeon)."]}